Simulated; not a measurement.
{"formula": "CoSi", "space_group": "P2_13", "property": "relaxed structure and ground state", "method": {"name": "r²SCAN+D4", "program": "dft", "in_general": "The crystal is relaxed with density functional theory in a plane-wave PAW code, using r²SCAN+D4, with spin. That is r²SCAN, a meta-GGA functional, with the D4 correction for dispersion forces. DFT starts from a learned potential's guess (PET-MAD or PET-OMat) where that lies near the starting structure, and from the starting structure too where the guess goes far. A few collinear magnetic orders are tried wherever a moment survives, and the relaxation keeps the starting symmetry unless such an order lowers it. All this is at 0 K, for perfectly ordered crystals, without zero-point energy, spin–orbit coupling or a Hubbard U. D4 adds an attraction between pairs of atoms, whose strength goes by their elements, their numbers of neighbours and their estimated charges, and a term for triples. For many elements the pairs' strength can change abruptly with the number of neighbours, which put steps of up to 40 meV per atom in the energies of their measured crystals as we scaled the cells. Such steps turned up with Be, Na, Mg, K, Ca, Cr, Mn, Fe, Co, Ni, Rb, Sr, Tc, Ru, Pd, In, Sn, Cs, Ba, Eu, Re, Os, Tl and Pb, though seldom with some of them. Smaller ones, of up to about 7 meV per atom, also turned up with some of the other elements, most often Mo and W.", "caveats": ["r²SCAN puts the magnetic metals Cr, Fe and Co too low in energy beside many of their compounds, so one that has been made can seem unstable, most of all where that element is among its competing phases. In our tests, the formation energies of CoSb, Co₂P, Zr₂Co, HfCo₂, FeGe, FeSi and Cr₃Si lay about 0.1 to 0.2 eV per atom above measured ones, but those of Pt's alloys with Cr or Fe (CrPt₃, FePt, FePt₃ and Fe₃Pt) lay about as far below."]}, "notes": ["r²SCAN puts the magnetic metals Cr, Fe and Co too low in energy beside many of their compounds, so one that has been made can seem unstable, most of all where that element is among its competing phases. In our tests, the formation energies of CoSb, Co₂P, Zr₂Co, HfCo₂, FeGe, FeSi and Cr₃Si lay about 0.1 to 0.2 eV per atom above measured ones, but those of Pt's alloys with Cr or Fe (CrPt₃, FePt, FePt₃ and Fe₃Pt) lay about as far below.", "The dispersion term of r²SCAN+D4 can change abruptly with an atom's number of neighbours. As we scaled measured crystals' cells, this put steps of up to 9 meV per atom in the energies of some with Co. We didn't check this crystal or its elements' references for such a step. One could make its cell and energy wrong."], "values": {"volume_Å3_per_atom": 10.43, "density_g_per_cm3": 6.93, "formation_energy_eV_per_atom": -0.527, "band_gap_eV": 0.0, "magnetic_order": "none"}, "structure": {"cell": {"a": 4.37}, "sites": [["Co", "4a", 0.104, 0.104, 0.104], ["Si", "4a", 0.4063, 0.4063, 0.4063]], "relaxed_in": "r²SCAN+D4", "starting_structure": "a measured one from the Crystallography Open Database", "before_relaxation": {"space_group": "P2_13", "cell": {"a": 4.438}, "sites": [["Co", "4a", 0.11, 0.11, 0.11], ["Si", "4a", 0.407, 0.407, 0.407]]}}, "measured": ["Measured at an unlisted temperature: a = 4.438 Å (Boren, Arkiv foer Kemi, Mineralogi och Geologi, A 11, 1, 1933; COD 1010036). Cells that old were often given in kX units, and so may be 0.2% too short. The relaxed volume is 4.5% smaller. In the measured cell, the relaxed fractional coordinates put every atom within 0.05 Å of its measured place."], "notes_on_the_results": {"notes": ["Relaxed CoSi: space group P2_13, 8 atoms in the primitive cell, 10.43 Å³ per atom, 6.93 g/cm³", "Neighbours: Co has 7 Si (1 at 2.29, 3 at 2.31 and 3 at 2.39 Å) and 6 Co at 2.69 Å. Si has 7 Co (1 at 2.29, 3 at 2.31 and 3 at 2.39 Å) and 6 Si at 2.70 Å.", "Formation energy: −0.527 eV per atom, from ferromagnetic fcc Co (space group Fm-3m; r²SCAN+D4 puts this form 26 meV per atom lower than hcp Co) and Si (space group Fd-3m).", "Magnetism: no moments. No lower state came from starting with parallel or opposed spins.", "Band gap (r²SCAN+D4): none, as the valence and conduction bands overlap, by at least 0.21 eV. The density of states at the Fermi level, averaged over about 0.1 eV, is 0.14 per eV per atom."]}, "run_times": {"this_calculation": ["The learned potential PET-OMat, first guess at the structure, which DFT may not use (8 atoms): 12 s on 4 vCPUs (AMD EPYC).", "r²SCAN+D4 single point, 6 runs (8 atoms): from 4 s (432 k-points, light settings) to 16 s (432 k-points, spin-polarised, light settings) on 4 vCPUs (AMD EPYC), summing to 44 s.", "r²SCAN+D4 single point, 4 runs (16 atoms, spin-polarised, light settings): from 7 s (6×6×6 k-mesh) to 23 s (216 k-points) on 16 vCPUs, summing to 50 s.", "r²SCAN+D4 relaxation (8 atoms, 432 k-points, 8 steps): 10 s on 4 vCPUs (AMD EPYC).", "r²SCAN+D4 single point with band energies, 2 runs (8 atoms, 9×9×9 k-mesh): 5 s (bands at 9 k-points) and 8 s (bands at 162 k-points) on 4 vCPUs (AMD EPYC).", "r²SCAN+D4 single point with band energies (8 atoms, 9×9×9 k-mesh, bands at 508 k-points): 10 s on 16 vCPUs (AMD EPYC).", "Together these used 21 vCPU-minutes."]}}